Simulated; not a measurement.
{"formula": "Ca2Bi10O17", "space_group": "Cm", "property": "effective masses", "method": {"name": "r²SCAN+rVV10 without spin–orbit coupling or phonons, as the bare bands' conductivity masses, averaged over each edge's carriers at 300 K", "program": "The DFT code and BoltzTraP2 26.3.1", "known_error": "We have no test on bands as narrow as its holes', whose masses depend strongly on the functional, and whose real carriers often hop as small polarons, while in our tests the electrons' masses of 12 semiconductors were 8% off HSE06's."}, "notes": ["The layers lie in the ab plane.", "A carrier's mass is the harmonic mean over directions.", "The distance to the next band is the least at one k-point, among the states within 0.1 eV of the edge.", "Spin–orbit coupling on its heavy atoms can change the masses markedly.", "Values are capped at 50 mₑ. A heavier mass is only rough, and the interpolation's noise can make it far too light.", "Coordinates of k are in the reciprocal axes of the conventional cell.", "The remaining notes are on the crystal's structure and ground state.", "The gap in r²SCAN+rVV10 is typically 20 to 30% too narrow, by our tests."], "caution": "The crystal's structure or ground state is in some doubt; see the notes after the results.", "values": {"electron_mass_mₑ": 0.8, "electron_masses_by_direction_mₑ": {"at 2° from a": 0.43, "at 2° from the normal to the ab plane": 1.4, "along b": 1.5}, "electron_mass_within_layers_mₑ": 0.67, "electron_density_of_states_mass_mₑ": 1.0, "effective_density_of_conduction_states_at_300_K_per_cm3": 2.5e+19, "conduction_bottom_at": "Γ", "distance_to_the_next_conduction_band_eV": 0.41, "hole_mass_mₑ": 13, "hole_masses_by_direction_mₑ": {"along a": 7.1, "along b": 12, "normal to the ab plane": "over 50"}, "hole_mass_within_layers_mₑ": 8.9, "hole_density_of_states_mass_mₑ": 13, "effective_density_of_valence_states_at_300_K_per_cm3": 1.2e+21, "valence_top_at": "near k = (0, 0.27, 0.5)", "distance_to_the_next_valence_band_eV": 0.0}, "structure": {"cell": {"a": 13.419, "b": 8.014, "c": 9.525, "beta": 103.23}, "sites": [["Ca", "2a", 0, 0, 0], ["Ca", "2a", 0.5017, 0, 0.0031], ["Bi", "2a", 0.1204, 0, 0.6908], ["Bi", "2a", 0.4016, 0, 0.3582], ["Bi", "2a", 0.621, 0, 0.682], ["Bi", "2a", 0.9223, 0, 0.3465], ["Bi", "4b", 0.1457, 0.2457, 0.3308], ["Bi", "4b", 0.2501, 0.2565, -0.0026], ["Bi", "4b", 0.3641, 0.2327, 0.6902], ["O", "2a", 0.0566, 0, 0.277], ["O", "2a", 0.1634, 0, 0.9174], ["O", "2a", 0.2762, 0, 0.6397], ["O", "2a", 0.3719, 0, 0.1427], ["O", "2a", 0.4733, 0, 0.7335], ["O", "2a", 0.6697, 0, 0.9123], ["O", "2a", 0.6761, 0, 0.3899], ["O", "2a", 0.851, 0, 0.1319], ["O", "2a", 0.9578, 0, 0.7416], ["O", "4b", 0.1002, 0.2732, 0.1129], ["O", "4b", 0.1967, 0.2575, 0.7425], ["O", "4b", 0.3959, 0.2389, 0.912], ["O", "4b", 0.4964, 0.22, 0.3883]], "relaxed_in": "r²SCAN+rVV10", "starting_structure": "a calculated one from the Materials Project"}, "ground_state": {"method": "r²SCAN+rVV10", "program": "dft", "energy_above_hull_meV_per_atom": 92, "magnetic_order": "none"}, "notes_on_the_results": {"notes": ["The valence band comes within 0.02 eV of its top at Γ too.", "Holes, whose edge lies at a point near k = (0, 0.27, 0.5): 7.11 mₑ along a, 12.0 along b and 80 normal to the ab plane, with a harmonic mean of 12.7. Within the layers the mass runs from 7.11 mₑ along a to 12.0 along b, with a harmonic mean of 8.92. Their band comes within 0.02 eV of that edge at Γ, where the gap counts as direct. Their density-of-states mass, with all bands and valleys, is 13.4 mₑ. At the edge's own wavevector, the next band lies 0.12 eV lower. Among the states within 0.1 eV of the edge, that vertical distance falls to zero.", "The remaining notes are on the crystal's structure and ground state.", "The crystal's relaxation moved far from the starting structure.", "Started from a learned potential's guess instead, DFT relaxes the crystal into another form, with space group Cm and 17.61 Å³ per atom, which is 22 meV per atom lower, and which the energy above the hull doesn't count."]}, "run_times": {"this_property": ["r²SCAN+rVV10 single point with band energies, 5 runs (29 atoms, 18 k-points): from 16 s (bands at 35 k-points) to 2.3 min (bands at 209 k-points) on 16 vCPUs, summing to 7.9 min.", "r²SCAN+rVV10 single point with band energies (29 atoms, 18 k-points, bands at 1 k-point): 42 s on 4 vCPUs (Intel Xeon).", "BoltzTraP2, band interpolation and Boltzmann transport (29 atoms, 7 bands, 468 irreducible k-points): 5 s on 4 vCPUs (AMD EPYC).", "Together these used 2.1 vCPU-hours."]}}